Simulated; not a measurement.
{"formula": "BaAu2In2", "space_group": "Pnma", "property": "orbital make-up of the electronic states", "method": {"name": "r²SCAN, with Löwdin's projections of the states", "program": "our DFT code", "known_error": "In our tests on 61 crystals, our DFT code and VASP agreed within 0.05 eV on a centre and 1 point on a share nine times in ten, but another choice of orbitals often changes a share by 10 to 60% of itself, and typically moves a centre by 0.1 eV, or by 0.3 for an early metal's d and 0.7 for a metal's p."}, "notes": ["Our DFT code projects the states on free atoms' orbitals, made orthogonal by Löwdin's method, and our own script averages over energy, so counts and shares are approximate.", "A shell's centre is the mean energy of the middle 80% of its filled states, over all its element's atoms, and its marks are the means around their 10% and 90% points. Its count includes its share of the bonds, so a formally empty shell has one too.", "Energies are from the Fermi level, and states are counted down to −12 eV, or −17 for Ba 5p, In 5s and In 5p. A shell may have gaps between its marks, so its centre is a mean and needn't be a level. Weight in a distant band can pull a mark far out, and the centre too.", "Densities of states are of both spins, and are converged to about 5%, except beside narrow peaks and in dips. Those at the Fermi level are averaged over about 0.1 eV, so beside a steep edge they take in its tail.", "The rest of the states lies in shells that aren't named, such as most elements' outer s, or in no orbital, as between the atoms. Most metals' empty p shells aren't projected on, so their neighbours' counts and shares take in part of that weight.", "The empty d shell of Ba is projected on for the shares, and not for the counts.", "The d shell of Ba is wide enough to take in part of the neighbours' states, so its weight at the Fermi level can be too high.", "These states are calculated without spin–orbit coupling, which would split Au 5d, Ba 5p and In 5p."], "values": {"filled_shells": {"Ba 5p": {"electrons_per_atom": 6.0, "centre_eV": -13.8, "lower_mark_eV": -13.9, "upper_mark_eV": -13.4}, "Au 5d": {"electrons_per_atom": 9.7, "centre_eV": -4.71, "lower_mark_eV": -5.7, "upper_mark_eV": -3.8}, "In 5s": {"electrons_per_atom": 1.4, "centre_eV": -5.35, "lower_mark_eV": -8.0, "upper_mark_eV": -1.4}, "In 5p": {"electrons_per_atom": 2.4, "centre_eV": -2.75, "lower_mark_eV": -6.9, "upper_mark_eV": -0.3}}, "states_at_the_fermi_level_per_eV_per_atom": 0.55, "mean_states_per_eV_per_atom_in_ranges_from_the_fermi_level": {"−1.5 to 0 eV": 0.42, "−0.3 to 0 eV": 0.53, "0 to 0.3 eV": 0.52, "0 to 1.5 eV": 0.41}, "shares_at_the_fermi_level_percent": {"In 5p": 53, "Ba 5d": 24, "Au 5d": 7, "In 5s": 5, "the rest": 12}, "states_at_the_fermi_level_per_eV_per_atom_of_its_element": {"Ba 5d": 0.65, "Au 5d": 0.096, "In 5s": 0.066, "In 5p": 0.73}}, "structure": {"cell": {"a": 8.861, "b": 4.775, "c": 12.409}, "sites": [["Ba", "4c", 0.2209, 0.25, 0.1654], ["Au", "4c", 0.4099, 0.25, 0.478], ["Au", "4c", 0.4693, 0.25, 0.8384], ["In", "4c", 0.1032, 0.25, 0.4506], ["In", "4c", 0.1373, 0.25, 0.8572]], "relaxed_in": "r²SCAN", "starting_structure": "a measured one from the Crystallography Open Database"}, "ground_state": {"method": "r²SCAN", "program": "our DFT code", "energy_above_hull_meV_per_atom": 0, "magnetic_order": "none"}, "notes_on_the_results": {"notes": ["Within 1.5 eV of the Fermi level the density of states, per eV and atom and averaged over about 0.1 eV, is highest (0.57) at +0.05 eV. Within 1.5 eV of the Fermi level it is lowest (0.28) at the lower end of that range."]}, "run_times": {"this_property": ["Our DFT code, r²SCAN single point with density of states, 2 runs (20 atoms, 96 k-points, 672-point k-mesh for the density of states): 94 to 95 s each on 16 vCPUs (AMD EPYC).", "Of these, the runs added for the analysis of the shells (methods run: r²SCAN) used 25 vCPU-minutes.", "Of these, the runs added for the analysis of the Fermi level (methods run: r²SCAN) used 25 vCPU-minutes.", "A calculation may also rest on runs that weren't added for it."]}}